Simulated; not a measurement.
{"formula": "SrGa2Bi2", "space_group": "P2/m", "property": "electric field gradients and quadrupole couplings", "method": {"name": "r²SCAN+rVV10", "program": "dft", "known_error": "These runs use's own PAW data, which differ from the ground state's."}, "notes": ["Spin–orbit coupling is left out, which can move the gradients at and beside Bi. In our tests it moved some heavy elements' by next to nothing, and Bi's in Bi₂Se₃ by over half."], "caution": "The crystal's structure or ground state is in some doubt; see the notes after the results.", "structure": {"cell": {"a": 10.234, "b": 4.472, "c": 13.574, "beta": 94.51}, "sites": [["Sr", "1a", 0, 0, 0], ["Sr", "1g", 0.5, 0, 0.5], ["Sr", "2n", 0.2153, 0.5, 0.2682], ["Ga", "2m", 0.0993, 0, 0.5566], ["Ga", "2m", 0.4064, 0, 0.0494], ["Ga", "2n", 0.1876, 0.5, 0.8152], ["Ga", "2n", 0.374, 0.5, 0.7139], ["Bi", "2m", 0.0377, 0, 0.7531], ["Bi", "2m", 0.4657, 0, 0.2519], ["Bi", "2n", 0.2475, 0.5, 0.0181], ["Bi", "2n", 0.2526, 0.5, 0.522]], "relaxed_in": "r²SCAN+rVV10", "starting_structure": "a guess, made by putting other elements into another crystal's structure, and relaxing or resizing it with learned potentials"}, "values": {"sites": {"Sr1": {"Vzz_1e21_V_per_m2": 0.63, "asymmetry": 0.73, "isotope": "87Sr", "quadrupole_coupling_size_MHz": 4.64, "highest_NQR_line_MHz": 0.74}, "Sr2": {"Vzz_1e21_V_per_m2": 0.54, "asymmetry": 0.43, "isotope": "87Sr", "quadrupole_coupling_size_MHz": 3.99, "highest_NQR_line_MHz": 0.656}, "Sr3": {"Vzz_1e21_V_per_m2": 1.48, "asymmetry": 0.06, "isotope": "87Sr", "quadrupole_coupling_size_MHz": 10.9, "highest_NQR_line_MHz": 1.82}, "Ga1": {"Vzz_1e21_V_per_m2": -6.71, "asymmetry": 0.07, "isotope": "69Ga", "quadrupole_coupling_size_MHz": 27.8, "highest_NQR_line_MHz": 13.9}, "Ga2": {"Vzz_1e21_V_per_m2": -6.25, "asymmetry": 0.01, "isotope": "69Ga", "quadrupole_coupling_size_MHz": 25.8, "highest_NQR_line_MHz": 12.9}, "Ga3": {"Vzz_1e21_V_per_m2": -6.36, "asymmetry": 0.06, "isotope": "69Ga", "quadrupole_coupling_size_MHz": 26.3, "highest_NQR_line_MHz": 13.1}, "Ga4": {"Vzz_1e21_V_per_m2": -6.24, "asymmetry": 0.07, "isotope": "69Ga", "quadrupole_coupling_size_MHz": 25.8, "highest_NQR_line_MHz": 12.9}, "Bi1": {"Vzz_1e21_V_per_m2": -18.5, "asymmetry": 0.57, "Vzz_axis": "along a", "isotope": "209Bi", "quadrupole_coupling_size_MHz": 189, "highest_NQR_line_MHz": 30.7}, "Bi2": {"Vzz_1e21_V_per_m2": -27.8, "asymmetry": 0.21, "Vzz_axis": "at 65° to its shortest bond (to Ga)", "isotope": "209Bi", "quadrupole_coupling_size_MHz": 284, "highest_NQR_line_MHz": 47.1}, "Bi3": {"Vzz_1e21_V_per_m2": -28.6, "asymmetry": 0.2, "Vzz_axis": "at 65° to its shortest bond (to Ga)", "isotope": "209Bi", "quadrupole_coupling_size_MHz": 292, "highest_NQR_line_MHz": 48.5}, "Bi4": {"Vzz_1e21_V_per_m2": -17.7, "asymmetry": 0.04, "Vzz_axis": "at 58° to its shortest bond (to Ga)", "isotope": "209Bi", "quadrupole_coupling_size_MHz": 180, "highest_NQR_line_MHz": 30.1}}}, "ground_state": {"method": "r²SCAN+rVV10", "program": "dft", "energy_above_hull_meV_per_atom": 35, "magnetic_order": "none"}, "notes_on_the_results": {"notes": ["The gradients are for atoms at rest. Vzz is the tensor's principal value of largest size. A coupling is the size of eQVzz/h, for the isotope's tabulated quadrupole moment Q (Stone, IAEA, INDC(NDS)-0833, 2021, and for Bi arXiv:2503.19488). A site's number counts its element's sites in the structure's order.", "By Löwdin's projections in the DFT code, Bi1's p orbital along the axis of Vzz holds 1.27 electrons, and the two across it 1.14 each on average; Bi2's p orbital along the axis of Vzz holds 1.29 electrons, and the two across it 1.12 each on average; Bi3's p orbital along the axis of Vzz holds 1.29 electrons, and the two across it 1.12 each on average. These counts move charge from anions to cations, so they compare only between sites with like neighbours, and to about 0.03 electron. In our tests an imbalance of under 0.2 electron followed the gradient poorly.", "At Sr1, Sr2, Sr3, Ga1, Ga2, Ga3 and Ga4, a coarser mesh of k-points may change the gradient by up to a quarter, or by 0.04 × 10²¹ V/m² where it is small.", "The remaining notes are on the crystal's structure and ground state.", "The ground state's bands, in r²SCAN+rVV10, touch or overlap only slightly, and that functional can close a real gap."]}, "run_times": {"this_property": ["r²SCAN+rVV10 single point with electric field gradients (20 atoms, 280 k-points): 73 s on 16 vCPUs (Intel Xeon).", "r²SCAN+rVV10 single point with electric field gradients on a coarser k-mesh as a check (20 atoms, 144 k-points): 82 s on 4 vCPUs (Intel Xeon).", "r²SCAN+rVV10 single point (20 atoms, 72 k-points): 38 s on 16 vCPUs (Intel Xeon).", "Together these used 35 vCPU-minutes."]}}